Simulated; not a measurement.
{"formula": "Ta2FeCoRh2Zn2", "space_group": "P-4m2", "property": "magnetocrystalline anisotropy and orbital moments", "method": {"name": "r²SCAN with spin–orbit coupling, in the projected form, by second variation, summed by tetrahedra", "program": "dft", "known_error": "On 20 ferromagnetic metals in our tests, given their measured structures and orders, it had the measured easy direction for 16 and the anisotropy constant within a factor of two for 10, but another order can reverse its sign. r²SCAN has no unique form for spins that can tilt. On 60 random magnets with small cells, in the DFT code but with smearing, older PAW data and coarser k-meshes, the spin–orbit part in its multicollinear form, which we trust less, differed from the projected form's by a median of 21%, and had the other sign for 6. In the projected form, second variation came within 10% of self-consistent runs for 56 of the 58 of those that had both."}, "notes": ["In the calculated order, spins are opposed in all of the Co–Fe pairs at 4.28 Å and in none of the Co–Co pairs at 6.04 Å. The real crystal's pattern can be another.", "With so heavy an element, second variation can be a third off a self-consistent result.", "The anisotropy is for 0 K, and includes the dipolar energy. We haven't tested the orbital moments against measurements.", "An element's sites are numbered as they come in the structure.", "The remaining notes are on the crystal's structure and ground state.", "r²SCAN puts the magnetic metals Cr, Fe and Co too low in energy beside many of their compounds, so one that has been made can seem unstable, most of all where that element is among its competing phases.", "r²SCAN can give a metal moments that are too large, or that the real one lacks, and can choose the wrong order."], "values": {"anisotropy_constant_MJ_per_m3": -1.6, "anisotropy_energy_meV_per_magnetic_atom": -0.55, "easy_plane_at_right_angles_to": "c", "direction_is_clear_of_the_k_point_error": true, "orbital_moments_μB": {"spins along c": {"Ta": -0.01, "Fe": 0.05, "Co": 0.068, "Rh1": 0.024, "Rh2": 0.02}, "spins along a": {"Ta": -0.008, "Fe": 0.039, "Co": 0.064, "Rh1": 0.006, "Rh2": 0.007}}}, "structure": {"cell": {"a": 4.271, "c": 6.07}, "sites": [["Ta", "2g", 0, 0.5, 0.2483], ["Fe", "1a", 0, 0, 0], ["Co", "1c", 0.5, 0.5, 0.5], ["Rh", "1b", 0.5, 0.5, 0], ["Rh", "1d", 0, 0, 0.5], ["Zn", "2g", 0, 0.5, 0.749]], "relaxed_in": "r²SCAN", "starting_structure": "a calculated one from the Open Quantum Materials Database"}, "ground_state": {"method": "r²SCAN", "program": "dft", "energy_above_hull_meV_per_atom": 67, "magnetic_order": "ferrimagnetic"}, "notes_on_the_results": {"notes": ["Spin–orbit coupling is added to the collinear state by second variation. In r²SCAN the spin moments within atomic spheres are Ta 0.11, Fe −1.74, Co 1.44, Rh1 −0.11, Rh2 0.22 μB. The magnetic atoms are taken to be those of Fe and Co.", "The spins lie in the plane at right angles to c. Along c they cost 0.55 meV per magnetic atom more, so K = −1.60 MJ/m³, to within about 0.11 from the k-points and how they are summed.", "In meV per magnetic atom, the energy along a less that along c is made of −0.47 from spin–orbit coupling in second variation with smearing, −0.07 from removing the smearing and −0.01 from the dipolar fields between the atoms (without a sample's shape). Half the change in each element's spin–orbit energy is Ta −0.21, Fe −0.03, Co −0.02, Rh −0.05, Zn +0.02. That splits what two elements cause together equally between them, and would add up to the first part if second order were exact. Here the shares add up to −0.30, which is far from it, so they are at best a rough guide to which element causes the anisotropy.", "Orbital moments are means over a site's atoms, projected on orthogonalised (Löwdin) atomic orbitals, in second variation, and positive where parallel to the atom's spin.", "The dipolar part is summed over the spin density of the run without spin–orbit coupling. It leaves out each atom's field on itself, taking an atom to be all the points that lie nearest to it.", "In its projected form, r²SCAN sees the spin density only along the direction that is being tested, so a tilt of the spins away from that direction has no exchange field.", "The finest k-mesh has 11,664 points. The directions' energies are summed on it by tetrahedra, which have no smearing but converge more slowly with the k-mesh. The density, the spin and orbital moments and the elements' shares have a Gaussian smearing of 0.1 eV. The PAW data and the cutoff, of 561 eV, are the defaults of the DFT code."]}, "run_times": {"this_property": ["r²SCAN single point (8 atoms, 432 k-points, spin-polarised): 26 s on 4 vCPUs (Intel Xeon).", "NumPy and SciPy, dipolar sum over the spin density: 2 s on 4 vCPUs (Intel Xeon).", "r²SCAN single point with force-theorem magnetic anisotropy, continued from the converged state, 2 runs (8 atoms, 432 k-points, spin-polarised): 4.2 min (3,456-point k-mesh for the non-self-consistent bands) and 10 min (11,664-point k-mesh for the non-self-consistent bands) on 4 vCPUs (Intel Xeon).", "Together these used 59 vCPU-minutes."]}}